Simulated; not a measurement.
{"formula": "Y2Pt3GaSi4", "space_group": "P-4m2", "property": "relaxed structure and formation energy", "method": {"name": "r²SCAN", "program": "dft", "known_error": "On alloys and other crystals with few anions or none in our tests, it missed measured formation enthalpies by 0.05 eV per atom and volumes by 1.5% on average. Its competing phases and elements may have used any of our builds. Put on one zero, their energies agreed within 0.13 meV per atom in nine of ten, but about one magnetic run in fifty ended in another state."}, "notes": ["A learned potential took the relaxation's first steps, and DFT finished it. No distortion of lower symmetry was looked for, except any that an order of spins or orbitals brings, so the crystal may be unstable against one.", "The values with spin–orbit coupling rest on a further run, with no atom moved. All the others leave it out.", "The hull is built from a list of measured and predicted phases of these elements, in the same method. Most of those were relaxed by a learned potential and then loosely by DFT, which in a few left the potential's cell as it was.", "In our tests the cohesive energies of 22 transition metals missed by 0.4 eV per atom on average, and a compound carries its elements' errors in proportion.", "The states at the Fermi level are averaged over about 0.1 eV.", "A label such as Pt1 counts that element's sites, in the structure's order.", "The formation energy is relative to hcp Y (ferromagnetic in r²SCAN, unlike the real metal; the moments lower that metal by about 40 meV per Y atom), fcc Pt, α-Ga and diamond Si.", "Our list of phases has no other structure of this formula, so none was compared."], "structure": {"cell": {"a": 4.124, "c": 10.124}, "sites": [["Y", "2g", 0, 0.5, 0.2519], ["Pt", "1a", 0, 0, 0], ["Pt", "2g", 0, 0.5, 0.6247], ["Ga", "1b", 0.5, 0.5, 0], ["Si", "1c", 0.5, 0.5, 0.5], ["Si", "1d", 0, 0, 0.5], ["Si", "2g", 0, 0.5, 0.8586]], "relaxed_in": "r²SCAN", "before_relaxation": {"source": "a calculated one from the Alexandria database", "space_group": "P-4m2", "cell": {"a": 4.118, "c": 10.322}, "sites": [["Y", "2g", 0, 0.5, 0.2501], ["Pt", "1a", 0, 0, 0], ["Pt", "2g", 0, 0.5, 0.6263], ["Ga", "1b", 0.5, 0.5, 0], ["Si", "1c", 0.5, 0.5, 0.5], ["Si", "1d", 0, 0, 0.5], ["Si", "2g", 0, 0.5, 0.8567]]}}, "values": {"formation_energy_eV_per_atom": -1.021, "energy_above_hull_meV_per_atom": 0, "cohesive_energy_eV_per_atom": 5.7, "band_gap_eV": 0.0, "states_at_fermi_level_per_eV_per_atom": 0.3, "unenhanced_sommerfeld_coefficient_mJ_per_K2_per_mol_of_atoms": 0.71, "density_g_per_cm3": 9.11, "volume_Å3_per_atom": 17.22, "magnetic_order": "none", "formation_energy_with_spin_orbit_eV_per_atom": -1.017, "band_gap_with_spin_orbit_eV": 0.0, "states_at_fermi_level_with_spin_orbit_per_eV_per_atom": 0.29, "dimensions_of_bonding": 3, "is_polar": false, "nearest_neighbours_Å": {"Pt–Si": 2.37, "Ga–Si": 2.51, "Y–Si": 3.12}, "neighbours": {"Y": "8 Si (4 at 3.12 and 4 at 3.25 Å), 6 Pt (4 at 3.17 and 2 at 3.28 Å) and 2 Ga at 3.28 Å", "Pt1": "4 Si at 2.51 Å, 4 Ga at 2.92 Å and 4 Y at 3.28 Å", "Pt2": "5 Si (1 at 2.37 and 4 at 2.42 Å) and 4 Y at 3.17 Å", "Ga": "4 Si at 2.51 Å, 4 Pt at 2.92 Å and 4 Y at 3.28 Å", "Si1 and Si2": "4 Pt at 2.42 Å, 4 Si at 2.92 Å and 4 Y at 3.25 Å", "Si3": "3 Pt (1 at 2.37 and 2 at 2.51 Å), 2 Ga at 2.51 Å and 4 Y at 3.12 Å"}, "shortest_distances_of_other_pairs_Å": {"Pt–Pt": 3.86}, "lowest_mixture_of_other_formulas": [{"formula": "Y2Pt3Si5", "space_group": "Ibam", "share_of_atoms": 0.5, "formation_energy_eV_per_atom": -1.024, "structure_is_by_analogy": true}, {"formula": "Y3Pt4Si6", "space_group": "P2_1/m", "share_of_atoms": 0.325, "formation_energy_eV_per_atom": -1.1, "structure_is_by_analogy": true}, {"formula": "YPt2Ga4", "space_group": "Pnma", "share_of_atoms": 0.175, "formation_energy_eV_per_atom": -0.869, "structure_is_from": "Alexandria"}], "energy_above_that_mixture_meV_per_atom": 0}, "notes_on_the_results": {"notes": ["No lower state came from starting with parallel spins."]}, "run_times": {"relaxation_and_ground_state": ["The learned potential PET-MAD, first guess at the structure, which DFT may not use (10 atoms): 15 s on 4 vCPUs (AMD EPYC).", "r²SCAN single point, 5 runs (10 atoms): from 14 s (64 k-points, spin-polarised) to 34 s (576 k-points) on 4 vCPUs (AMD EPYC), summing to 1.8 min.", "r²SCAN relaxation (10 atoms, 256 k-points, 6 steps): 10 s on 16 vCPUs (AMD EPYC).", "r²SCAN single point with band energies (10 atoms, 256 k-points, bands at 144 k-points): 11 s on 16 vCPUs (AMD EPYC).", "r²SCAN single point with density of states (10 atoms, 147 k-points, 1,176-point k-mesh for the density of states): 28 s on 4 vCPUs (AMD EPYC).", "r²SCAN+SOC single point with density of states (10 atoms, 147 k-points, 1,176-point k-mesh for the density of states): 28 s on 16 vCPUs (AMD EPYC).", "Together these used 23 vCPU-minutes."]}}